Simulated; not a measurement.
{"formula": "TiRhIn", "space_group": "P4/mmm", "property": "Bader charges", "method": {"name": "r²SCAN, with Bader's analysis of the density", "program": "our DFT code", "known_error": "In our tests on over 100 crystals, our DFT code's and VASP's mean charges of an element differed by 0.01 e in the median, and by about 0.3 e at most, in perchlorates, where our DFT code's match a calculation with all the electrons."}, "notes": ["Sites are numbered by element in the order of the structure's list, and are given only where an element's atoms differ by 0.05 e or more.", "A Bader charge is not an oxidation state: in a salt it's usually smaller, and in an alloy it also counts how the atoms share the space.", "Our own script averages the atoms' charges, and gives any maximum of the density on a bond between two like atoms of a non-metal or metalloid to those atoms.", "Electrons between the atoms, as in an electride, count as an atom's unless the density has a maximum there."], "caution": "The crystal's structure or ground state is in some doubt; see the notes after the results.", "structure": {"cell": {"a": 2.997, "c": 11.317}, "sites": [["Ti", "2g", 0, 0, 0.3035], ["Rh", "2h", 0.5, 0.5, 0.1688], ["In", "1a", 0, 0, 0], ["In", "1d", 0.5, 0.5, 0.5]], "relaxed_in": "r²SCAN", "starting_structure": "a calculated one from the Alexandria database"}, "values": {"mean_charges_e": {"Ti": 1.28, "Rh": -1.14, "In": -0.15}, "charges_of_unlike_sites_e": {"In1": 0.51, "In2": -0.81}, "mean_basin_volumes_Å3": {"Ti": 11.1, "Rh": 19.4, "In": 20.3}}, "ground_state": {"method": "r²SCAN", "program": "our DFT code", "energy_above_hull_meV_per_atom": 77, "magnetic_order": "antiferromagnetic"}, "notes_on_the_results": {"notes": ["The remaining notes are on the crystal's structure and ground state.", "Only some starts reach its moments, and DFT often gives such a metal moments that the real one lacks, so this one's may not be real."]}, "run_times": {"this_property": ["Our DFT code, r²SCAN single point with Bader charges (6 atoms, 864 k-points, spin-polarised): 3.0 min on 4 vCPUs (Intel Xeon)."]}}